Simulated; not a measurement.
{"formula": "Y2O3", "space_group": "Ia-3", "property": "surface energy and band edges", "of": {"face": "(1 1 0)", "terminations": ["YO2, with O at 0.18 Å, 2 Y at 0.27 Å, O at 0.35 Å, YO2 at 0.53 Å and YO3 at 1.98 Å beneath it as cut", "YO3, with 2 Y at 0.16 Å, 3 O at 0.29 Å, Y at 0.40 Å, YO2 at 1.77 Å, O at 1.95 Å, 2 Y at 2.04 Å, O at 2.12 Å, YO2 at 2.30 Å, Y at 3.67 Å, 3 O at 3.78 Å, 2 Y at 3.91 Å, YO3 at 4.07 Å and YO2 at 5.52 Å beneath it as cut"]}, "method": {"name": "r²SCAN on a slab, with HSE06 for the band edges that are marked so", "program": "our DFT code", "known_error": "In our tests on ten faces, ionisation energies were on average 0.4 eV off in HSE06 and 0.8 in r²SCAN, and up to 1.1 and 1.7 too low (MgO), and seven faces' affinities 0.3 and 0.4 eV off on average, and up to 0.9 and 1.2; the surface energy is untested."}, "notes": ["The band edges are the crystal's own, and leave out the face's states in the gap, which either side may hold.", "The cut breaks 15.1 Y–O (2.25 to 2.34 Å) bonds per nm², for the two new faces together.", "The slab's two sides differ, so its energy and stress are their means, and any pair of numbers is in the order of the terminations.", "The slab is bare and stoichiometric. A learned potential (PET-OMat) chose its cut and starting positions, from which r²SCAN relaxed it, with its middle held. A reconstruction may have been missed.", "The remaining notes are on the crystal's structure and ground state.", "The gap in r²SCAN is typically 20 to 30% too narrow, by our tests."], "caution": "The crystal's structure or ground state is in some doubt; see the notes after the results.", "structure": {"cell": {"a": 10.61}, "sites": [["Y", "8a", 0, 0, 0], ["Y", "24d", 0.2825, 0, 0.25], ["O", "48e", 0.0983, 0.1408, 0.6299]], "relaxed_in": "r²SCAN", "starting_structure": "a measured one from the Crystallography Open Database", "slab": {"atoms": 120, "thickness_A": 22.5, "surface_cell": {"a": 9.19, "b": 9.19, "gamma": 109.5}}}, "values": {"mean_surface_energy_J_per_m2": 1.35, "ionisation_energy_eV": [5.3, 5.13], "electron_affinity_eV": [0.64, 0.46], "ionisation_energy_hse06_eV": [5.98, 5.8], "electron_affinity_hse06_eV": [0.33, 0.15], "filled_surface_states_above_valence_top_eV": 0.39, "empty_surface_states_below_conduction_bottom_eV": 0.77, "mean_tensile_surface_stress_averaged_over_directions_N_per_m": 0.3, "outer_atoms_move_out_from_slab_middle_A": [{"O": -0.06, "Y": -0.2}, {"O": -0.07, "Y": -0.2}]}, "measured": ["Measured on Y2O3 (Ia-3): electron affinity 1.84 eV.", "Measured on Y2O3 (cubic, Ia-3): mean surface energy 1.66 J/m² (surface enthalpy)."], "ground_state": {"method": "r²SCAN", "program": "our DFT code", "energy_above_hull_meV_per_atom": 0, "magnetic_order": "none"}, "notes_on_the_results": {"notes": ["The remaining notes are on the crystal's structure and ground state.", "Only estimates put some other structures of this formula higher, so one may still be lower. They rest partly on a stored DFT result in ABINIT's r²SCAN, shifted by a fit to the scale of our DFT code's r²SCAN, and partly on structures that a learned potential relaxed, and DFT didn't."]}, "run_times": {"this_property": ["The learned potential PET-OMat, first guess at the structure, which DFT may not use (40 atoms): 11 s on 4 vCPUs (AMD EPYC).", "The learned potential PET-OMat, screening and relaxations of candidate slabs, 5 runs: from 14 s (at most 128 atoms) to 3.7 min (at most 200 atoms, 5 faces) on 16 vCPUs (AMD EPYC), summing to 12 min.", "Our DFT code, r²SCAN relaxation in a fixed cell, 5 runs (cell with vacuum): from 2.2 min (80 atoms, 4 k-points, 4 steps) to 29 min (240 atoms, 4 k-points, 7 steps) on 16 vCPUs, summing to 79 min.", "Our DFT code, r²SCAN relaxation in a fixed cell (320 atoms, 2 k-points, cell with vacuum, 5 steps): 54 min on 32 vCPUs (Intel Xeon).", "Our DFT code, r²SCAN single point, 9 runs: from 14 s (40 atoms, 22 k-points) to 12 min (240 atoms, 4 k-points, cell with vacuum) on 16 vCPUs, summing to 30 min.", "Our DFT code, r²SCAN single point, 2 runs (40 atoms): 17 s (32 k-points) and 47 s (36 k-points) on 4 vCPUs (AMD EPYC).", "Our DFT code, r²SCAN single point (320 atoms, 2 k-points, cell with vacuum): 12 min on 32 vCPUs (Intel Xeon).", "Our DFT code, r²SCAN single point with band energies, 2 runs (cell with vacuum): 14 min (240 atoms, 4 k-points, bands at 6 k-points) and 21 min (320 atoms, 2 k-points, bands at 9 k-points) on 32 vCPUs (AMD EPYC).", "Our DFT code, r²SCAN single point with band energies, 2 runs (40 atoms, bands at 1 k-point): 15 s (2×2×2 k-mesh) and 19 s (3×3×3 k-mesh) on 4 vCPUs (AMD EPYC).", "Our DFT code, r²SCAN single point with band energies (120 atoms, 9 k-points, bands at 14 k-points, cell with vacuum): 17 min on 16 vCPUs (Intel Xeon).", "Our DFT code, HSE06 single point with band energies (40 atoms, 2×2×2 k-mesh, bands at 1 k-point): 2.1 min on 16 vCPUs (Intel Xeon).", "Our DFT code, HSE06 single point, 2 runs (cell with vacuum): 21 min (160 atoms, 1 k-point) and 38 min (80 atoms, 4 k-points) on 16 vCPUs.", "Our DFT code, HSE06 single point, out of memory (200 atoms, 2 k-points, cell with vacuum): 51 s on 16 vCPUs (AMD EPYC).", "Together these used 107 vCPU-hours.", "These runs were for 3 cuts of its faces together."]}}